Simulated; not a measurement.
{"formula": "La8PdPt5", "space_group": "I-4", "property": "electric field gradients and quadrupole couplings", "method": {"name": "r²SCAN", "program": "our DFT code", "known_error": "These runs use's own PAW data, which differ from the ground state's."}, "notes": ["The gradients are for atoms at rest. Vzz is the tensor's principal value of largest size. A coupling is the size of eQVzz/h, for the isotope's tabulated quadrupole moment Q (Stone, IAEA, INDC(NDS)-0833, 2021). A site's number counts its element's sites in the structure's order.", "Spin–orbit coupling is left out, which can move the gradients at and beside Pt. In our tests it moved some heavy elements' by next to nothing, and Bi's in Bi₂Se₃ by over half."], "caution": "Some of these results are doubtful; see the notes after them.", "values": {"sites": {"La1": {"Vzz_1e21_V_per_m2": -5.19, "asymmetry": 0.28, "isotope": "139La", "quadrupole_coupling_size_MHz": 25.9, "highest_NQR_line_MHz": 5.5}, "La2": {"Vzz_1e21_V_per_m2": -4.73, "asymmetry": 0.49, "isotope": "139La", "quadrupole_coupling_size_MHz": 23.6, "highest_NQR_line_MHz": 4.93}, "Pd": {"Vzz_1e21_V_per_m2": -10.8, "asymmetry": 0.0, "isotope": "105Pd", "quadrupole_coupling_size_MHz": 173, "highest_NQR_line_MHz": 51.8}, "Pt1": {"Vzz_1e21_V_per_m2": -35.3, "asymmetry": 0.0, "Vzz_axis": "along c"}, "Pt2": {"Vzz_1e21_V_per_m2": -34.2, "asymmetry": 0.14, "Vzz_axis": "at right angles to c"}}}, "structure": {"cell": {"a": 9.173, "c": 9.129}, "sites": [["La", "8g", 0.0564, 0.3103, 0.9324], ["La", "8g", 0.0599, 0.1947, 0.3204], ["Pd", "2a", 0, 0, 0], ["Pt", "2c", 0, 0.5, 0.25], ["Pt", "8g", 0.1263, 0.2493, 0.6273]], "relaxed_in": "r²SCAN", "starting_structure": "a calculated one from the Alexandria database"}, "ground_state": {"method": "r²SCAN", "program": "our DFT code", "energy_above_hull_meV_per_atom": 16, "magnetic_order": "none"}, "notes_on_the_results": {"notes": ["By Löwdin's projections in our DFT code, Pt1's d orbitals hold 8.99 electrons, and dxy + dx²−y² − (dxz + dyz)/2 − dz² is −0.05, with z along the axis of Vzz; Pt2's d orbitals hold 8.99 electrons, and dxy + dx²−y² − (dxz + dyz)/2 − dz² is −0.06, with z along the axis of Vzz. These counts move charge from anions to cations, so they compare only between sites with like neighbours, and to about 0.03 electron. A positive imbalance makes Vzz more positive, but uneven p orbitals, which aren't counted, often outweigh it.", "The gradient at Pd, Pt1 and Pt2 is what is left of large parts that cancel. In our repeats of gradients over 0.3 × 10²¹ V/m² that passed our other checks, our DFT code's and VASP's sizes differed by over a quarter at 3 of 36 sites of Pd.", "At La1, La2 and Pd, a coarser mesh of k-points may change the gradient by up to a quarter, or by 0.04 × 10²¹ V/m² where it is small.", "We haven't compared a gradient at Pt1 and Pt2 with measurement, so the known error doesn't cover it."]}, "run_times": {"this_property": ["Our DFT code, r²SCAN single point with electric field gradients (14 atoms, 500 k-points): 2.7 min on 4 vCPUs (Intel Xeon).", "Our DFT code, r²SCAN single point with electric field gradients on a coarser k-mesh as a check (14 atoms, 256 k-points): 93 s on 4 vCPUs (Intel Xeon).", "Our DFT code, r²SCAN single point (14 atoms, 256 k-points): 31 s on 16 vCPUs (AMD EPYC).", "Together these used 25 vCPU-minutes."]}}